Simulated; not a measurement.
{"formula": "Sc4Pd2PtAg", "space_group": "R-3m", "property": "Bader charges", "method": {"name": "r²SCAN, with Bader's analysis of the density", "program": "our DFT code", "known_error": "In our tests on over 100 crystals, our DFT code's and VASP's mean charges of an element differed by 0.01 e in the median, and by about 0.3 e at most, in perchlorates, where our DFT code's match a calculation with all the electrons."}, "notes": ["A Bader charge is not an oxidation state: in a salt it's usually smaller, and in an alloy it also counts how the atoms share the space.", "Our own script averages the atoms' charges, and gives any maximum of the density on a bond between two like atoms of a non-metal or metalloid to those atoms.", "Electrons between the atoms, as in an electride, count as an atom's unless the density has a maximum there.", "The values leave out spin–orbit coupling."], "structure": {"cell": {"a": 4.691, "c": 23.039}, "sites": [["Sc", "6c", 0, 0, 0.1216], ["Sc", "6c", 0, 0, 0.372], ["Pd", "6c", 0, 0, 0.2486], ["Pt", "3a", 0, 0, 0], ["Ag", "3b", 0, 0, 0.5]], "relaxed_in": "r²SCAN", "starting_structure": "a calculated one from the Alexandria database"}, "values": {"mean_charges_e": {"Sc": 1.61, "Pd": -1.55, "Pt": -2.1, "Ag": -1.24}, "mean_basin_volumes_Å3": {"Sc": 10.9, "Pd": 25.1, "Pt": 28.0, "Ag": 24.5}}, "ground_state": {"method": "r²SCAN", "program": "our DFT code", "energy_above_hull_meV_per_atom": 14, "magnetic_order": "none"}, "run_times": {"this_property": ["Our DFT code, r²SCAN single point with Bader charges (8 atoms, 784 k-points): 18 s on 4 vCPUs (AMD EPYC)."]}}